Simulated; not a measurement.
{"formula": "Dy3InN", "space_group": "Pm-3m", "property": "Raman spectrum", "method": {"name": "harmonic modes at Γ, from force constants by perturbation theory in r²SCAN", "program": "Our DFT code, with our own scripts for the modes and their symmetries", "known_error": "In our tests on 8 metals, half of 23 measured Raman lines were met within 2.1%, but three were 13 to 15% off."}, "notes": ["The k-points can move a metal's low modes far: in our tests a denser mesh raised one by half in one metal, and made a large imaginary one real in another.", "Our tests of these vibrations against measurement had no crystal with a partly filled 4f shell in the core.", "The remaining notes are on the crystal's structure and ground state.", "Dy is calculated as trivalent, with its 4f electrons held in the core, so their moment and levels are left out. Its PAW file is pslibrary's, regenerated with an added f projector that was set by agreement with VASP."], "values": {"lines_allowed_by_symmetry": 0, "strongest_line_cm-1": null, "strongest_line_percent_of_area": null, "strongest_line_efficiency_1e-9_per_cm_per_sr": 0, "total_efficiency_1e-9_per_cm_per_sr": 0, "lines": [], "optical_modes_by_where_symmetry_allows_them": {"infrared": "3T1u", "neither Raman nor infrared": "T2u"}}, "structure": {"cell": {"a": 4.791}, "sites": [["Dy", "3c", 0, 0.5, 0.5], ["In", "1a", 0, 0, 0], ["N", "1b", 0.5, 0.5, 0.5]], "relaxed_in": "r²SCAN", "starting_structure": "a measured one from the Crystallography Open Database"}, "ground_state": {"method": "r²SCAN", "program": "our DFT code", "energy_above_hull_meV_per_atom": 0, "magnetic_order_without_4f_moments": "none"}, "notes_on_the_results": {"notes": ["There is no first-order Raman line. Weaker scattering by pairs of phonons isn't calculated.", "A separate calculation of its harmonic spectrum, by frozen waves, found no imaginary mode at its own wavevectors."]}, "run_times": {"this_property": ["Our DFT code, r²SCAN DFPT Γ-point phonons with their ground state (5 atoms, 864 k-points): 98 s on 16 vCPUs (Intel Xeon)."]}}